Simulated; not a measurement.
{"material": "amorphous Al₅₃Ge₃₆Sr₁₁ oxide", "family": "silicate glasses and oxynitrides", "design": {"base": "Al", "second": "Sr", "second_percent": 11, "third": "Ge", "third_percent": 36, "fourth": null, "fourth_percent": 0, "nitrogen": 0}, "nominal_atomic_percent": {"Al": 20.19, "Ge": 13.71, "O": 61.9, "Sr": 4.19}, "method": "One cell of this glass, which learned potentials quenched from the melt and DFT then relaxed. One cell's values scatter about the glass's. Springs kept the hot anions from pairing. So fast a quench leaves more disorder than a real glass has, and the composition may really crystallise or unmix. VASP then calculated the cells in r²SCAN+rVV10 at one k-point, without spin. A cell counts as relaxed if no force is over 0.15 eV/Å. A learned potential proposes how the ions follow a strain or a field, and directions in which it slides are pinned. That can leave one cell's modulus a fifth too high. The moduli are Voigt's averages, an upper bound. Neighbours are counted within 1.32 times the cation's usual distance to its three nearest anions, and their means are over the cations. The mean bond length averages each kind of bond's median. The formation energy is from the elements' crystals and molecules, whose runs had their own cutoff and k-meshes, with no correction. The electrons' responses are plain r²SCAN's. The spectrum is of independent electrons on a finer mesh, with the empty bands raised by HSE06's shift. Tauc's line is fitted where α is 30,000 to 200,000 per cm, and no gap is given where it ends well below the cells' lowest transitions. The index is at 633 nm, from ε∞ in a finite field, with that spectrum's dispersion.", "check_against_measurements": {"summary": "Against measurements on dense films and bulk glasses of oxides and oxynitrides, this method's mean error, and its root-mean-square error in a change, were: density 1% low and 5% (45 cases); Young's modulus 18% low and 21% (29 cases); index 1% high and 3% (34 cases); dielectric constant κ 3% low and 37% (76 cases); Tauc gap 13% low and 23% (31 cases, and 1 with no value). Over amorphous materials of all sorts, they were 1% high and 2% for 50 bond lengths, and 1% high and 13% for 53 coordination numbers. No formation energy or thermal conductivity was compared.", "properties": {"density": {"bar": "met", "least_change_taken_as_resolved": "12%"}, "Young's modulus": {"bar": "missed, with an error in a change of 21% (23% among films), against a bar of 11% and 64% for predicting no change", "least_change_taken_as_resolved": "26%"}, "refractive index": {"bar": "missed, with an error in a change of 4.1% among films, against a bar of 3.5% and 19% for predicting no change", "least_change_taken_as_resolved": "7%"}, "dielectric constant κ": {"bar": "missed, with an error in a change of 37% (45% among films), against a bar of 15% and 90% for predicting no change", "least_change_taken_as_resolved": "45%"}, "Tauc gap": {"bar": "missed, with an error in a change of 23%, against a bar of 9% and 39% for predicting no change", "least_change_taken_as_resolved": "26%"}, "mean bond length": {"bar": "missed, with an error in a change of 2.7% among films, against a bar of 2% and 22% for predicting no change", "least_change_taken_as_resolved": "4%"}, "mean coordination number": {"bar": "missed, with an error in a change of 13% (15% among films), against a bar of 10% and 69% for predicting no change", "least_change_taken_as_resolved": "17%"}}}, "atoms_in_the_cell": {"Al": 20, "Ge": 13, "O": 60, "Sr": 4}, "density_g_per_cm3": 3.809, "youngs_modulus_gpa": 94.072, "mean_coordination": 4.757, "mean_bond_length_angstrom": 1.918, "formation_energy_ev_per_atom": -2.638, "static_dielectric_constant": 8.682, "refractive_index": 1.707, "tauc_gap_ev": 4.385, "bulk_modulus_gpa": 70.944, "shear_modulus_gpa": 36.776, "electronic_dielectric_constant": 2.858, "hse06_gap_between_levels_at_gamma_ev": 4.639, "failures": [], "structure_from_the_learned_potential": {"cubic_cell_side_angstrom": 10.695, "positions_angstrom": {"Al": [[6.433, 4.866, 6.047], [0.254, 9.529, 5.806], [0.117, 3.912, 6.18], [4.997, 7.413, 8.664], [9.062, 2.977, 8.839], [3.204, 4.66, 5.768], [0.437, 2.643, 3.341], [0.327, 5.619, 2.301], [8.354, 6.866, 1.721], [0.757, 9.558, 10.386], [8.996, 5.258, 4.544], [5.575, 10.195, 8.152], [0.662, 3.931, 0.172], [7.641, 5.762, 8.796], [8.47, 8.594, 4.198], [6.853, 7.913, 6.264], [8.533, 4.25, 0.538], [7.555, 0.605, 10.291], [3.256, 6.937, 1.86], [10.459, 6.608, 10.044]], "Ge": [[2.316, 1.48, 0.803], [2.575, 6.444, 9.7], [4.901, 1.607, 10.162], [0.246, 10.406, 2.734], [2.845, 9.921, 4.438], [8.04, 8.404, 9.395], [8.237, 1.532, 2.371], [4.275, 7.018, 4.581], [9.938, 0.06, 8.375], [5.296, 2.577, 7.234], [9.507, 7.039, 6.876], [3.177, 2.094, 4.704], [4.016, 9.57, 0.257]], "O": [[5.531, 8.58, 7.42], [3.789, 0.638, 3.888], [2.934, 6.313, 5.363], [8.902, 7.543, 0.081], [4.46, 2.776, 8.81], [1.17, 7.791, 10.001], [9.837, 3.172, 10.419], [10.088, 2.916, 7.441], [9.624, 9.366, 9.408], [10.182, 3.746, 4.462], [1.433, 1.989, 4.687], [9.893, 5.437, 6.156], [2.385, 10.426, 0.301], [1.161, 5.307, 9.696], [6.986, 1.332, 3.531], [8.204, 3.183, 1.897], [5.281, 10.68, 0.707], [1.605, 6.705, 2.319], [3.938, 2.157, 0.885], [6.952, 9.845, 9.427], [1.709, 9.542, 3.198], [4.285, 0.212, 9.156], [1.806, 3.989, 6.53], [6.086, 0.88, 7.268], [0.183, 8.054, 6.702], [5.786, 6.722, 5.374], [6.568, 2.018, 10.314], [3.628, 3.693, 4.206], [6.913, 3.236, 6.846], [3.976, 8.393, 9.688], [8.181, 0.302, 1.16], [7.114, 5.994, 7.197], [3.472, 6.01, 0.404], [3.857, 1.846, 6.317], [3.905, 8.583, 1.695], [10.589, 9.742, 1.202], [4.466, 6.318, 2.995], [1.908, 10.104, 5.877], [10.1, 5.458, 0.689], [3.655, 6.308, 8.34], [1.691, 2.591, 10.33], [7.427, 5.495, 1.201], [10.038, 9.501, 4.201], [0.782, 3.9, 2.051], [9.858, 1.233, 3.195], [9.926, 0.023, 6.661], [7.788, 8.216, 2.655], [7.905, 4.217, 9.472], [8.208, 8.285, 7.561], [9.512, 6.125, 3.06], [6.644, 7.103, 9.471], [1.309, 1.337, 2.202], [4.166, 8.785, 4.536], [4.776, 4.322, 6.509], [0.826, 0.149, 9.077], [7.359, 4.652, 4.556], [8.692, 1.194, 8.959], [7.203, 9.356, 5.163], [8.512, 7.191, 5.308], [9.408, 6.332, 8.604]], "Sr": [[5.869, 9.867, 2.953], [7.944, 1.235, 5.739], [2.08, 1.964, 7.967], [5.848, 4.204, 2.629]]}}, "structure_relaxed_by_dft": {"cubic_cell_side_angstrom": 10.68, "positions_angstrom": {"Al": [[6.425, 4.874, 6.033], [0.261, 9.508, 5.793], [0.112, 3.899, 6.172], [4.988, 7.398, 8.646], [9.032, 2.964, 8.817], [3.196, 4.671, 5.777], [0.426, 2.635, 3.339], [0.317, 5.6, 2.304], [8.327, 6.853, 1.719], [0.756, 9.542, 10.359], [8.976, 5.265, 4.545], [5.575, 10.183, 8.147], [0.655, 3.918, 0.168], [7.614, 5.751, 8.788], [8.46, 8.576, 4.183], [6.845, 7.907, 6.257], [8.52, 4.24, 0.529], [7.552, 0.594, 10.285], [3.247, 6.921, 1.855], [10.441, 6.595, 10.042]], "Ge": [[2.317, 1.476, 0.816], [2.568, 6.436, 9.678], [4.907, 1.614, 10.165], [0.25, 10.386, 2.725], [2.848, 9.916, 4.431], [8.041, 8.386, 9.385], [8.223, 1.535, 2.371], [4.269, 7.016, 4.577], [9.93, 0.063, 8.352], [5.305, 2.58, 7.228], [9.489, 7.029, 6.873], [3.169, 2.104, 4.7], [4.013, 9.558, 0.255]], "O": [[5.529, 8.571, 7.412], [3.782, 0.653, 3.866], [2.919, 6.326, 5.369], [8.897, 7.534, 0.101], [4.479, 2.79, 8.814], [1.164, 7.778, 9.98], [9.817, 3.153, 10.393], [10.072, 2.896, 7.427], [9.616, 9.355, 9.393], [10.166, 3.753, 4.453], [1.421, 1.994, 4.692], [9.87, 5.42, 6.162], [2.38, 10.41, 0.3], [1.149, 5.297, 9.681], [6.952, 1.349, 3.519], [8.223, 3.191, 1.907], [5.28, 10.676, 0.709], [1.597, 6.688, 2.309], [3.94, 2.167, 0.908], [6.94, 9.828, 9.417], [1.719, 9.518, 3.187], [4.28, 0.219, 9.144], [1.801, 3.993, 6.532], [6.092, 0.882, 7.262], [0.193, 8.035, 6.692], [5.782, 6.716, 5.367], [6.583, 2.022, 10.331], [3.61, 3.711, 4.205], [6.928, 3.247, 6.845], [3.968, 8.375, 9.669], [8.181, 0.289, 1.168], [7.115, 6.003, 7.18], [3.466, 5.988, 0.399], [3.867, 1.839, 6.306], [3.904, 8.563, 1.692], [10.58, 9.715, 1.192], [4.455, 6.303, 2.991], [1.908, 10.099, 5.874], [10.082, 5.429, 0.689], [3.655, 6.28, 8.316], [1.691, 2.584, 10.321], [7.407, 5.483, 1.182], [10.029, 9.474, 4.188], [0.778, 3.88, 2.048], [9.835, 1.229, 3.207], [9.909, 0.013, 6.634], [7.759, 8.202, 2.649], [7.885, 4.207, 9.453], [8.2, 8.284, 7.543], [9.485, 6.117, 3.049], [6.627, 7.094, 9.461], [1.302, 1.326, 2.215], [4.176, 8.785, 4.535], [4.778, 4.319, 6.496], [0.835, 0.15, 9.053], [7.343, 4.646, 4.542], [8.672, 1.184, 8.945], [7.201, 9.344, 5.153], [8.505, 7.173, 5.288], [9.377, 6.338, 8.612]], "Sr": [[5.861, 9.862, 2.957], [7.94, 1.239, 5.717], [2.096, 1.966, 7.964], [5.832, 4.188, 2.606]]}}, "run_times": ["melt and quench on the learned potential PET-MAD-S 1.6 (with VASP's single points, to correct its pressure), 6 runs (97 to 100 atoms): 6,715 to 7,736 s each on 4 vCPUs (AMD EPYC).", "r²SCAN+rVV10 relaxation in VASP, 6 runs (97 to 100 atoms): 459 to 1,568 s each on 16 vCPUs (AMD EPYC, Intel Xeon).", "r²SCAN response to a field in VASP, 4 runs (97 to 100 atoms): 1,707 to 2,462 s each on 16 vCPUs (AMD EPYC).", "r²SCAN+rVV10 force constants in VASP, 4 runs (97 to 100 atoms): 909 to 1,695 s each on 16 vCPUs (AMD EPYC, Intel Xeon).", "r²SCAN+rVV10 elastic constants in VASP, 6 runs (97 to 100 atoms): 1,311 to 2,015 s each on 16 vCPUs (AMD EPYC, Intel Xeon).", "HSE06 levels in VASP, 4 runs (97 to 100 atoms): 178 to 300 s each on 16 vCPUs (AMD EPYC, Intel Xeon).", "r²SCAN optical spectrum in VASP, 4 runs (97 to 100 atoms): 587 to 2,259 s each on 16 vCPUs (AMD EPYC)."]}